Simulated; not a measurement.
{"formula": "Ag14AlSn", "space_group": "Amm2", "property": "orbital make-up of the electronic states", "method": {"name": "r²SCAN, with Löwdin's projections of the states", "program": "our DFT code", "known_error": "In our tests on 61 crystals, our DFT code and VASP agreed within 0.05 eV on a centre and 1 point on a share nine times in ten, but another choice of orbitals often changes a share by 10 to 60% of itself, and typically moves a centre by 0.1 eV, or by 0.3 for an early metal's d and 0.7 for a metal's p."}, "notes": ["Our DFT code projects the states on free atoms' orbitals, made orthogonal by Löwdin's method, and our own script averages over energy, so counts and shares are approximate.", "A shell's centre is the mean energy of the middle 80% of its filled states, over all its element's atoms, and its marks are the means around their 10% and 90% points. Its count includes its share of the bonds, so a formally empty shell has one too.", "Energies are from the Fermi level, and states are counted down to −12 eV, or −17 for Al 3p, Sn 5s and Sn 5p. A shell may have gaps between its marks, so its centre is a mean and needn't be a level. Weight in a distant band can pull a mark far out, and the centre too.", "Densities of states are of both spins, and are converged to about 5%, except beside narrow peaks and in dips. Those at the Fermi level are averaged over about 0.1 eV, so beside a steep edge they take in its tail.", "These states are calculated without spin–orbit coupling, which would split Sn 5p.", "The remaining notes are on the crystal's structure and ground state.", "r²SCAN puts grey tin, the reference for Sn, about 0.1 eV per atom too far below white tin, the metal (against the real difference in Mehl et al., arXiv:2010.07168). So a metal's formation energy can be about 0.1 eV too high for each Sn atom, as our fit to measured intermetallics also finds, with a wide scatter. That changes its energy above the hull only where elemental Sn is a competing phase."], "caution": "Some of these results are doubtful; see the notes after them.", "values": {"filled_shells": {"Ag 4d": {"electrons_per_atom": 9.9, "centre_eV": -4.88, "lower_mark_eV": -6.2, "upper_mark_eV": -3.5}, "Al 3p": {"electrons_per_atom": 2.6, "centre_eV": -3.63, "lower_mark_eV": -7.6, "upper_mark_eV": -0.6}, "Sn 5s": {"electrons_per_atom": 1.5, "centre_eV": -7.67, "lower_mark_eV": -9.9, "upper_mark_eV": -1.6}, "Sn 5p": {"electrons_per_atom": 3.1, "centre_eV": -3.81, "lower_mark_eV": -7.0, "upper_mark_eV": -0.7}}, "states_at_the_fermi_level_per_eV_per_atom": 0.25, "mean_states_per_eV_per_atom_in_ranges_from_the_fermi_level": {"−1.5 to 0 eV": 0.26, "−0.3 to 0 eV": 0.27, "0 to 0.3 eV": 0.26, "0 to 1.5 eV": 0.26}, "shares_at_the_fermi_level_percent": {"Ag 4d": 13, "Al 3p": 10, "Sn 5p": 10, "Sn 5s": 2, "the rest": 65}, "states_at_the_fermi_level_per_eV_per_atom_of_its_element": {"Ag 4d": 0.037, "Al 3p": 0.39, "Sn 5s": 0.094, "Sn 5p": 0.39}}, "structure": {"cell": {"a": 9.489, "b": 5.879, "c": 10.077}, "sites": [["Ag", "2a", 0, 0, 0], ["Ag", "2a", 0, 0, 0.5004], ["Ag", "4c", 0.2442, 0, 0.1671], ["Ag", "4c", 0.252, 0, 0.6695], ["Ag", "4d", 0, 0.2481, 0.75], ["Ag", "4e", 0.5, 0.2485, 0.0846], ["Ag", "8f", 0.2487, 0.2456, 0.9182], ["Al", "2b", 0.5, 0, 0.8339], ["Sn", "2b", 0.5, 0, 0.3349]], "relaxed_in": "r²SCAN", "starting_structure": "a calculated one from the Alexandria database"}, "ground_state": {"method": "r²SCAN", "program": "our DFT code", "energy_above_hull_meV_per_atom": 34, "magnetic_order": "none"}, "notes_on_the_results": {"notes": ["Within 1.5 eV of the Fermi level the density of states, per eV and atom and averaged over about 0.1 eV, is highest (0.31) at −0.40 eV. Within 1.5 eV of the Fermi level it is lowest (0.23) at −0.75 eV.", "The rest of the states lies in shells that aren't named, such as most elements' outer s, or in no orbital, as between the atoms. At the Fermi level it is so large that the named shells are a poor description. Most metals' empty p shells aren't projected on, so their neighbours' counts and shares take in part of that weight."]}, "run_times": {"this_property": ["Our DFT code, r²SCAN single point with density of states (16 atoms, 196 k-points, 1,183-point k-mesh for the density of states): 59 s on 16 vCPUs (AMD EPYC)."]}}